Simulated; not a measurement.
{"material": "amorphous SiO₂/largely crystalline HfO₂ with an oxide layer of 75% Lu and 25% Ge", "family": "dipole layers between amorphous silica and largely crystalline hafnia", "design": {"dopant": "Ge", "codopant": "Lu", "share": 75}, "added_cations_1e14_per_cm2": {"Ge": 1.81, "Lu": 5.44}, "method": "Learned potentials made this structure. NEP89 quenched the two films, and PET-MAD relaxed them, and then, with every mass set to 25 u, melted the middle of the stack at 5000 K, held it at 3200 K for 4.5 ps, cooled it to 1400 K in 9 ps and then to 100 K, and relaxed it. r²SCAN at 500 eV (PAW, Γ point, dipole correction) then relaxed it for up to 12 steps, towards 0.12 eV/Å. Atoms tagged 0 stayed where the potentials put them, and those tagged 2 moved as one body. The undoped stacks' and crystalline oxides' values were calculated beforehand in the DFT code, with the same PAW files. A threshold shift is the vacuum step of a blank, which is the same stack with a layer of HfO₂, less this stack's.", "check_against_measurements": "This method missed its check: for six elements, differences between mean shifts were 0.32 V off, where 0.25 was allowed and predicting no change gives 0.44. That supports a large change's direction, and not its size. The other quantities are unchecked. No measured shift was compared for Ge. No measured shift was compared for Lu.", "limits": "There is no silicon channel, gate metal or fixed charge, and the layer was put at the interface by hand. The potentials have no explicit long-range electrostatics. PET-MAD's energies favour large dipoles more than r²SCAN's do, so it probably exaggerates differences between layers. The slab's free faces can set its gap. The melt's height is fixed by an assumed volume for each oxide, which the added thickness mostly repeats.", "note": "This is one small glass. Its step scatters from glass to glass by 0.6 to 1.2 V, depending on the layer, so only the mean of many is a prediction. A state's shares are as the DFT code divides it among the atoms, and another division would give other shares.", "zero_of_the_shifts": "The blank only adds HfO₂ to HfO₂, which should shift nothing, yet its vacuum step lies 0.26 ± 0.05 V from that of the stack with no layer, for an unknown cause. So the zero of these shifts is unsure by about that much, and those from the blank were mostly more negative than the measured ones. This layer's mean shift is negative from the blank and positive from the stack with no layer, so the calculation doesn't show which way it moves a threshold.", "threshold_shift_of_all_cells_V": {"mean": -0.256, "standard_error": 0.082, "cells": 127, "mean_from_the_stack_with_no_layer": 0.015}, "r2SCAN": {"vacuum_step_hafnia_less_silica_eV": 0.625, "slab_gap_eV": 2.1, "highest_filled_state_shares": {"Si": 0.0, "O": 0.93, "Hf": 0.07, "Ge": 0.0, "Lu": 0.0}, "lowest_empty_state_shares": {"Si": 0.52, "O": 0.48, "Hf": 0.0, "Ge": 0.0, "Lu": 0.0}, "threshold_shift_V": -2.153, "largest_force_left_eV_per_angstrom": 0.116, "dopants": {"Ge": {"effective_coordination_number": 4.29, "oxygen_bond_angstrom": 1.792, "share_of_its_oxygens_on_Si": 0.25, "share_of_its_oxygens_on_Hf": 0.62}, "Lu": {"effective_coordination_number": 5.17, "oxygen_bond_angstrom": 2.216, "share_of_its_oxygens_on_Si": 0.52, "share_of_its_oxygens_on_Hf": 0.43}}, "Si_O_Si_bridges": 40, "oxygens_on_one_Si": 15, "O_O_bonds": 0}, "structure_from_the_learned_potentials": {"cell_angstrom": [10.5, 10.5, 29.0], "elements": "Si O O O O O O O O O Si O Si O O Si Si Si O O O O Si O O O O O Si O O Si O O O Si Si O O O O O O O O Si O Si O O Si Si Si O Si Si Si Si O O Si O O Si O O O Si O O Si O O O Hf Hf Hf O O Hf Hf O O O O Hf O O O Hf O O Hf O O O Hf O O Hf Hf Hf O Hf O O O O Hf O Hf O O O Hf Hf O O O O Hf O Hf O Hf O O O O Hf O O O O O O O Hf O O O O Hf Hf Ge Lu O O O O Lu O O O Lu O O O Ge Lu Lu O Lu O O", "tags": "101111111000101100001001001001001111110001001000101111111000110011000111211211111111222211121212121221211221222221112122212122121222112111211222111111111111111111111", "positions_angstrom": [[6.465, 3.921, 11.644], [1.604, 3.578, 8.61], [8.962, 0.936, 10.064], [10.164, 3.171, 10.248], [6.903, 5.12, 12.696], [6.252, 8.37, 12.744], [5.406, 3.015, 12.403], [5.892, 4.621, 10.255], [6.468, 9.978, 10.398], [5.848, 6.997, 8.972], [1.526, 3.075, 7.076], [8.261, 9.441, 5.345], [9.186, 2.23, 11.121], [1.726, 1.472, 7.011], [9.842, 6.68, 11.555], [0.531, 5.742, 12.107], [8.939, 3.014, 5.991], [4.393, 4.19, 7.018], [9.164, 0.213, 7.468], [5.529, 4.785, 5.96], [7.095, 0.25, 13.004], [5.599, 0.946, 6.174], [9.341, 0.075, 5.851], [10.169, 8.801, 9.67], [7.541, 5.536, 7.53], [2.897, 3.779, 6.413], [7.634, 3.569, 18.315], [0.413, 10.182, 5.589], [8.28, 0.438, 8.789], [1.962, 7.985, 10.253], [4.138, 5.215, 8.251], [7.196, 8.347, 5.977], [1.351, 5.087, 10.841], [8.484, 8.941, 11.556], [4.184, 1.009, 10.295], [2.697, 1.059, 10.994], [1.235, 9.22, 9.455], [6.039, 2.164, 16.389], [1.435, 9.415, 7.829], [3.192, 10.084, 5.941], [8.231, 4.339, 5.288], [9.798, 1.553, 12.385], [5.116, 2.912, 7.714], [6.744, 0.899, 8.504], [8.342, 6.943, 9.706], [7.1, 5.345, 5.97], [7.702, 2.66, 7.015], [7.386, 6.855, 8.473], [4.245, 8.918, 10.459], [7.171, 6.848, 5.29], [1.213, 3.613, 10.178], [4.961, 5.747, 9.557], [6.544, 3.525, 17.112], [7.81, 3.068, 11.256], [4.925, 10.174, 9.771], [9.26, 7.86, 10.665], [7.018, 9.542, 11.939], [1.708, 10.411, 6.572], [7.702, 8.119, 7.507], [9.097, 1.572, 5.2], [7.066, 6.268, 16.114], [7.076, 6.626, 17.647], [4.488, 10.1, 8.17], [6.295, 1.896, 7.312], [1.658, 0.13, 10.119], [2.788, 0.521, 12.488], [5.653, 8.899, 5.995], [4.717, 10.113, 6.56], [10.487, 3.394, 6.502], [2.181, 2.588, 10.957], [3.331, 7.802, 11.13], [4.054, 6.345, 10.779], [4.62, 5.928, 23.8], [2.85, 0.35, 16.626], [3.829, 2.197, 17.084], [6.058, 9.432, 22.274], [3.927, 0.839, 20.113], [8.524, 0.693, 18.047], [2.352, 8.804, 15.009], [6.722, 0.171, 18.632], [4.809, 4.202, 19.75], [4.864, 0.1, 14.6], [1.359, 6.186, 15.517], [6.028, 5.698, 20.207], [2.178, 5.93, 23.749], [0.808, 2.431, 22.268], [9.87, 9.43, 23.8], [4.944, 0.681, 21.982], [3.23, 5.354, 19.479], [10.245, 5.87, 16.556], [8.677, 6.012, 19.982], [10.193, 7.681, 21.986], [6.574, 7.511, 19.392], [4.945, 7.679, 21.987], [3.122, 2.588, 19.328], [10.194, 4.181, 21.984], [8.984, 9.473, 17.184], [2.178, 2.431, 23.742], [8.005, 2.501, 14.414], [8.724, 4.179, 23.377], [6.061, 2.43, 22.278], [9.006, 4.135, 19.706], [9.87, 5.93, 23.8], [9.954, 7.622, 19.676], [6.038, 9.554, 20.155], [4.944, 4.179, 21.986], [2.22, 0.678, 21.786], [6.107, 7.129, 15.146], [0.809, 5.931, 22.274], [2.178, 9.434, 23.747], [3.472, 4.178, 23.374], [7.429, 2.433, 23.756], [7.472, 4.176, 21.793], [0.944, 6.143, 20.095], [1.634, 4.129, 19.087], [2.84, 7.681, 19.634], [7.472, 0.686, 21.793], [8.297, 8.762, 19.154], [7.471, 7.68, 21.792], [4.619, 9.429, 23.798], [3.472, 0.678, 23.372], [4.688, 7.574, 18.978], [6.058, 5.929, 22.276], [8.58, 6.325, 15.438], [3.473, 7.679, 23.375], [7.429, 9.434, 23.747], [5.628, 2.36, 20.246], [2.222, 4.182, 21.788], [10.319, 4.726, 18.221], [8.723, 7.68, 23.376], [9.872, 2.429, 23.797], [10.193, 0.68, 21.982], [0.33, 10.024, 16.646], [3.632, 2.411, 15.037], [4.619, 2.428, 23.8], [2.206, 3.535, 17.123], [3.523, 7.896, 12.728], [2.873, 0.553, 14.456], [7.429, 5.931, 23.749], [0.28, 2.973, 20.035], [0.715, 9.028, 20.164], [2.221, 7.68, 21.792], [0.809, 9.43, 22.272], [8.724, 0.68, 23.376], [1.904, 9.339, 16.733], [1.637, 3.729, 14.999], [10.114, 4.075, 15.619], [6.814, 4.636, 15.918], [3.255, 9.593, 19.915], [1.314, 6.866, 12.931], [6.48, 9.297, 14.89], [8.536, 9.809, 15.229], [5.066, 3.905, 17.769], [9.97, 7.596, 17.622], [5.951, 1.903, 14.098], [3.593, 5.793, 14.31], [4.824, 0.849, 18.3], [2.191, 8.022, 17.777], [2.402, 7.084, 14.281], [5.286, 6.516, 13.227], [8.644, 4.434, 14.098], [0.026, 4.548, 13.053], [9.527, 1.059, 14.373], [6.722, 9.414, 17.133], [1.119, 1.638, 14.626]]}, "structure_after_r2SCAN": {"cell_angstrom": [10.5, 10.5, 29.0], "elements": "Si O O O O O O O O O Si O Si O O Si Si Si O O O O Si O O O O O Si O O Si O O O Si Si O O O O O O O O Si O Si O O Si Si Si O Si Si Si Si O O Si O O Si O O O Si O O Si O O O Hf Hf Hf O O Hf Hf O O O O Hf O O O Hf O O Hf O O O Hf O O Hf Hf Hf O Hf O O O O Hf O Hf O O O Hf Hf O O O O Hf O Hf O Hf O O O O Hf O O O O O O O Hf O O O O Hf Hf Ge Lu O O O O Lu O O O Lu O O O Ge Lu Lu O Lu O O", "tags": "101111111000101100001001001001001111110001001000101111111000110011000111211211111111222211121212121221211221222221112122212122121222112111211222111111111111111111111", "positions_angstrom": [[6.649, 3.932, 11.568], [1.604, 3.578, 8.61], [9.145, 1.104, 9.866], [10.411, 3.207, 10.513], [7.14, 5.169, 12.531], [6.43, 8.236, 12.554], [5.577, 3.121, 12.416], [5.987, 4.581, 10.174], [6.89, 9.845, 10.115], [5.848, 6.997, 8.972], [1.526, 3.075, 7.076], [8.261, 9.441, 5.345], [9.34, 2.168, 11.129], [1.726, 1.472, 7.011], [9.972, 6.484, 11.347], [0.788, 5.809, 11.987], [8.939, 3.014, 5.991], [4.393, 4.19, 7.018], [9.164, 0.213, 7.468], [5.529, 4.785, 5.96], [7.015, 0.219, 12.734], [5.599, 0.946, 6.174], [9.341, 0.075, 5.851], [10.408, 8.749, 9.748], [7.541, 5.536, 7.53], [2.897, 3.779, 6.413], [7.775, 3.729, 18.207], [0.413, 10.182, 5.589], [8.28, 0.438, 8.789], [2.309, 8.087, 10.148], [4.138, 5.215, 8.251], [7.196, 8.347, 5.977], [1.665, 5.12, 10.783], [8.735, 8.876, 11.61], [4.531, 1.031, 10.244], [3.008, 1.082, 10.888], [1.422, 9.264, 9.456], [6.394, 2.105, 16.406], [1.435, 9.415, 7.829], [3.192, 10.084, 5.941], [8.231, 4.339, 5.288], [9.851, 1.316, 12.332], [5.116, 2.912, 7.714], [6.744, 0.899, 8.504], [8.374, 7.037, 9.671], [7.1, 5.345, 5.97], [7.702, 2.66, 7.015], [7.386, 6.855, 8.473], [4.64, 8.973, 10.514], [7.171, 6.848, 5.29], [1.43, 3.62, 10.214], [5.015, 5.714, 9.546], [6.739, 3.575, 16.985], [7.96, 3.033, 11.186], [5.225, 10.19, 9.666], [9.424, 7.802, 10.637], [7.22, 9.434, 11.816], [1.708, 10.411, 6.572], [7.702, 8.119, 7.507], [9.097, 1.572, 5.2], [7.197, 6.268, 15.921], [7.205, 6.706, 17.431], [4.488, 10.1, 8.17], [6.295, 1.896, 7.312], [1.926, 0.198, 10.01], [3.052, 0.489, 12.353], [5.653, 8.899, 5.995], [4.717, 10.113, 6.56], [10.487, 3.394, 6.502], [2.528, 2.625, 10.845], [3.607, 7.903, 11.103], [4.214, 6.372, 10.81], [4.742, 6.124, 23.534], [2.778, 0.554, 16.431], [3.864, 2.388, 16.949], [6.181, 9.628, 22.007], [4.031, 0.946, 19.891], [8.625, 0.796, 17.7], [2.482, 8.965, 14.793], [6.753, 0.486, 18.275], [4.981, 4.396, 19.498], [5.009, 0.201, 14.573], [1.443, 6.433, 15.34], [6.123, 5.967, 19.922], [2.3, 6.126, 23.483], [0.931, 2.627, 22.002], [9.993, 9.626, 23.534], [5.066, 0.877, 21.716], [3.403, 5.523, 19.212], [10.368, 6.004, 16.401], [8.916, 6.128, 19.898], [10.315, 7.877, 21.719], [6.518, 7.799, 19.024], [5.067, 7.876, 21.721], [3.259, 2.768, 19.124], [10.316, 4.377, 21.718], [8.976, 9.526, 16.948], [2.3, 2.627, 23.475], [8.258, 2.537, 14.239], [8.847, 4.375, 23.111], [6.184, 2.626, 22.012], [9.184, 4.28, 19.591], [9.993, 6.126, 23.534], [9.994, 7.804, 19.476], [6.091, 9.856, 19.833], [5.066, 4.375, 21.72], [2.342, 0.874, 21.52], [6.146, 7.062, 14.989], [0.932, 6.127, 22.008], [2.301, 9.63, 23.481], [3.594, 4.374, 23.108], [7.552, 2.629, 23.49], [7.594, 4.372, 21.527], [1.127, 6.36, 19.826], [1.786, 4.31, 18.906], [2.844, 7.846, 19.371], [7.594, 0.882, 21.527], [8.374, 8.9, 18.922], [7.593, 7.876, 21.526], [4.742, 9.626, 23.531], [3.594, 0.875, 23.106], [4.679, 7.786, 18.576], [6.181, 6.125, 22.01], [8.693, 6.386, 15.234], [3.596, 7.875, 23.109], [7.551, 9.63, 23.481], [5.791, 2.513, 19.951], [2.344, 4.378, 21.522], [10.457, 4.878, 18.063], [8.846, 7.876, 23.11], [9.995, 2.625, 23.531], [10.315, 0.876, 21.716], [0.28, 10.122, 16.121], [3.878, 2.565, 14.911], [4.742, 2.624, 23.534], [2.331, 3.756, 16.935], [3.737, 7.969, 12.71], [3.057, 0.728, 14.317], [7.552, 6.127, 23.483], [0.456, 3.102, 19.843], [0.804, 9.203, 19.894], [2.344, 7.876, 21.525], [0.931, 9.626, 22.006], [8.847, 0.876, 23.11], [1.878, 9.518, 16.451], [1.869, 3.968, 14.768], [10.312, 4.206, 15.48], [7.002, 4.625, 15.729], [3.344, 9.713, 19.761], [1.415, 7.111, 12.696], [6.486, 9.253, 14.71], [8.459, 9.896, 14.995], [5.22, 4.003, 17.509], [10.035, 7.74, 17.402], [6.215, 1.915, 14.038], [3.524, 5.758, 14.05], [4.778, 0.945, 18.031], [2.159, 8.252, 17.539], [2.496, 7.233, 14.088], [5.383, 6.39, 13.101], [8.896, 4.48, 13.943], [0.399, 4.648, 13.02], [9.802, 1.088, 14.41], [6.755, 9.47, 16.99], [1.362, 1.869, 14.355]]}, "run_times": ["melt and quench of 2 cells with the learned potential PET-MAD, 64 runs (165 atoms): 2,014 to 6,081 s each on 4 vCPUs (AMD EPYC, Intel Xeon).", "r²SCAN relaxation, 128 runs (165 atoms): 111 to 1,196 s each on 16 vCPUs (AMD EPYC, Intel Xeon).", "HSE06 single point, 4 runs (165 atoms): 721 to 975 s each on 16 vCPUs (AMD EPYC, Intel Xeon)."]}